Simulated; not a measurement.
{"material": "amorphous Si₅₅N₂₈C₁₂H₅ at 2.424 g/cm³", "family": "covalent amorphous films", "design": {"base": "Si", "second": "H", "second_percent": 5, "third": "C", "third_percent": 12, "fourth": "N", "fourth_percent": 28, "packing": 91}, "nominal_atomic_percent": {"C": 12.0, "H": 5.0, "N": 28.0, "Si": 55.0}, "method": "One cell of this glass, which learned potentials quenched from the melt and DFT then relaxed. One cell's values scatter about the glass's. Springs hindered gas molecules from forming while it was hot, and where there is Si they also hinder any O from bonding to C or H. The density is an input. So fast a quench leaves far more dangling bonds than a real film has, and the composition may really crystallise or unmix. VASP then calculated the cells in r²SCAN+rVV10 at one k-point, without spin. A cell counts as relaxed if no force is over 0.15 eV/Å. A learned potential proposes how the ions follow a strain or a field, and directions in which it slides are pinned. That can leave one cell's modulus a fifth too high. The moduli are Voigt's averages, an upper bound. Neighbours are counted within 0.4 Å of the sum of their covalent radii but not across four-membered rings, and their means are over the atoms other than hydrogen. The mean bond length averages each kind of bond's median, and leaves out bonds to hydrogen. The formation energy is from the elements' crystals and molecules, whose runs had their own cutoff and k-meshes, with no correction. The electrons' responses are plain r²SCAN's. The spectrum is of independent electrons on a finer mesh, with the empty bands raised by HSE06's shift. The index is at 633 nm, from ε∞ in a finite field, with that spectrum's dispersion. A defect's absorption can pull a cell's index below √ε∞.", "check_against_measurements": {"summary": "Against measurements on deposited films, at their measured densities, this method's mean error, and its root-mean-square error in a change, were: Young's modulus 15% high and 31% (9 cases, and 4 with no value); index 31% high and 76% (10 cases, and 7 with no value); dielectric constant κ 4% low and 23% (13 cases, and 1 with no value). Over amorphous materials of all sorts, they were 1% high and 2% for 50 bond lengths, and 1% high and 13% for 53 coordination numbers. The index did no better than predicting no change. No formation energy or thermal conductivity was compared.", "properties": {"Young's modulus": {"bar": "missed, with an error in a change of 31%, against a bar of 22% and 143% for predicting no change", "least_change_taken_as_resolved": "37%"}, "dielectric constant κ": {"bar": "missed, with an error in a change of 23%, against a bar of 15% and 40% for predicting no change", "least_change_taken_as_resolved": "27%"}, "mean bond length": {"bar": "missed, with an error in a change of 2.7% among films, against a bar of 2% and 22% for predicting no change", "least_change_taken_as_resolved": "4%"}, "mean coordination number": {"bar": "missed, with an error in a change of 13% (15% among films), against a bar of 10% and 69% for predicting no change", "least_change_taken_as_resolved": "17%"}}, "failed": {"refractive index": "an error in a change of 76%, against a bar of 3.5% and 18% for predicting no change"}}, "atoms_in_the_cell": {"C": 12, "H": 5, "N": 29, "Si": 57}, "density_g_per_cm3": 2.424, "youngs_modulus_gpa": 163.646, "mean_coordination": 3.602, "mean_bond_length_angstrom": 1.954, "formation_energy_ev_per_atom": -0.334, "pressure_gpa": -4.414, "static_dielectric_constant": 11.38, "refractive_index": 2.91, "bulk_modulus_gpa": 89.846, "shear_modulus_gpa": 68.389, "electronic_dielectric_constant": 7.45, "hse06_gap_between_levels_at_gamma_ev": 0.828, "failures": [], "structure_from_the_learned_potential": {"cubic_cell_side_angstrom": 11.389, "positions_angstrom": {"C": [[9.807, 9.95, 1.975], [0.436, 0.004, 9.194], [7.968, 2.836, 10.799], [9.082, 1.292, 8.322], [7.806, 4.232, 7.898], [6.211, 10.228, 5.57], [10.611, 3.098, 1.331], [7.665, 7.101, 8.255], [8.11, 9.213, 10.727], [1.789, 4.243, 2.822], [8.355, 0.76, 4.026], [10.42, 8.51, 4.818]], "H": [[1.903, 0.791, 2.501], [3.468, 9.916, 0.194], [10.241, 6.759, 10.597], [1.38, 6.174, 0.844], [4.887, 0.152, 0.787]], "N": [[2.953, 10.056, 8.824], [5.035, 5.743, 7.291], [8.75, 5.841, 5.453], [4.773, 0.389, 3.425], [6.946, 1.663, 6.464], [9.127, 0.497, 11.293], [5.234, 2.876, 8.383], [10.699, 4.469, 3.901], [6.856, 10.369, 2.091], [11.362, 1.81, 3.93], [1.809, 3.744, 11.295], [9.365, 2.861, 5.746], [10.747, 2.488, 10.255], [3.132, 5.162, 9.267], [7.061, 9.977, 8.452], [2.616, 7.381, 7.692], [0.604, 10.491, 4.062], [4.305, 1.823, 5.766], [5.74, 5.346, 9.857], [7.882, 3.836, 3.559], [4.084, 7.77, 10.159], [3.879, 5.471, 0.592], [9.663, 9.682, 8.264], [4.974, 8.593, 7.614], [2.145, 0.886, 7.185], [1.014, 9.583, 6.851], [6.608, 1.782, 1.798], [5.009, 0.143, 7.865], [10.459, 0.114, 6.065]], "Si": [[3.583, 8.464, 8.601], [8.505, 4.322, 9.741], [6.726, 10.439, 10.099], [0.009, 3.234, 2.877], [1.434, 2.463, 7.781], [1.21, 7.835, 6.78], [9.496, 10.2, 0.172], [9.643, 2.148, 0.19], [2.221, 4.972, 1.068], [10.002, 1.405, 4.927], [4.916, 5.715, 3.928], [11.148, 5.953, 7.693], [4.152, 11.276, 9.339], [5.996, 7.249, 7.162], [1.438, 4.531, 6.551], [6.077, 8.782, 1.728], [2.611, 3.545, 9.759], [4.657, 9.121, 11.164], [8.255, 8.809, 8.832], [8.065, 1.108, 9.971], [4.531, 10.471, 4.629], [10.945, 1.563, 8.861], [3.616, 3.824, 3.255], [5.898, 4.507, 8.286], [7.641, 7.71, 0.326], [4.201, 6.007, 10.354], [10.618, 5.442, 9.968], [0.857, 5.175, 4.273], [6.323, 2.795, 0.355], [9.183, 4.29, 4.685], [6.94, 5.193, 2.902], [8.301, 2.573, 7.132], [5.777, 10.079, 7.338], [11.288, 10.054, 5.599], [5.053, 4.498, 1.478], [10.74, 10.104, 9.577], [4.905, 2.036, 4.153], [1.602, 10.812, 7.997], [1.298, 0.667, 3.85], [8.425, 6.886, 2.349], [5.367, 1.674, 7.131], [5.716, 0.308, 1.991], [6.715, 8.369, 5.165], [8.418, 10.788, 2.721], [7.259, 6.191, 9.982], [7.511, 0.149, 5.676], [0.091, 3.678, 11.237], [4.579, 2.287, 9.979], [8.754, 5.799, 7.241], [7.164, 2.259, 3.429], [11.028, 9.323, 3.192], [2.945, 0.7, 5.654], [8.879, 7.453, 4.629], [3.226, 5.732, 7.614], [9.187, 11.126, 7.259], [0.758, 7.524, 4.423], [4.922, 8.122, 3.67]]}}, "structure_relaxed_by_dft": {"cubic_cell_side_angstrom": 11.389, "positions_angstrom": {"C": [[9.791, 9.935, 1.998], [0.416, 0.006, 9.193], [7.974, 2.822, 10.814], [9.062, 1.294, 8.33], [7.797, 4.232, 7.913], [6.214, 10.205, 5.559], [10.658, 3.032, 1.339], [7.655, 7.089, 8.279], [8.055, 9.175, 10.755], [1.809, 4.263, 2.85], [8.34, 0.752, 4.033], [10.389, 8.508, 4.808]], "H": [[1.936, 0.781, 2.517], [3.424, 10.023, 0.087], [10.263, 6.782, 10.578], [1.375, 6.222, 0.883], [4.815, 0.14, 0.815]], "N": [[2.949, 10.079, 8.791], [5.03, 5.745, 7.282], [8.745, 5.818, 5.453], [4.805, 0.403, 3.462], [6.929, 1.663, 6.457], [9.122, 0.464, 11.284], [5.223, 2.883, 8.385], [10.711, 4.426, 3.929], [6.832, 10.38, 2.076], [11.376, 1.781, 3.948], [1.811, 3.78, 11.307], [9.363, 2.837, 5.763], [10.732, 2.5, 10.25], [3.117, 5.206, 9.273], [7.041, 9.995, 8.463], [2.622, 7.401, 7.669], [0.612, 10.471, 4.084], [4.287, 1.842, 5.759], [5.72, 5.364, 9.859], [7.905, 3.808, 3.564], [4.088, 7.815, 10.154], [3.879, 5.509, 0.602], [9.622, 9.701, 8.315], [4.988, 8.594, 7.616], [2.128, 0.89, 7.178], [0.973, 9.577, 6.864], [6.593, 1.779, 1.797], [5.004, 0.152, 7.848], [10.427, 0.095, 6.07]], "Si": [[3.585, 8.486, 8.578], [8.515, 4.319, 9.756], [6.703, 10.452, 10.119], [0.027, 3.206, 2.899], [1.428, 2.459, 7.782], [1.202, 7.841, 6.765], [9.454, 10.155, 0.205], [9.651, 2.122, 0.202], [2.217, 5.012, 1.084], [9.998, 1.389, 4.927], [5.052, 5.689, 3.828], [11.133, 5.974, 7.683], [4.091, 11.333, 9.291], [6.013, 7.25, 7.169], [1.423, 4.536, 6.55], [6.048, 8.798, 1.664], [2.609, 3.587, 9.766], [4.62, 9.195, 11.144], [8.214, 8.797, 8.858], [8.067, 1.107, 9.97], [4.536, 10.463, 4.628], [10.917, 1.567, 8.861], [3.632, 3.836, 3.241], [5.894, 4.516, 8.29], [7.632, 7.667, 0.445], [4.194, 6.042, 10.362], [10.621, 5.446, 9.966], [0.842, 5.174, 4.285], [6.335, 2.791, 0.362], [9.196, 4.265, 4.707], [7.141, 5.244, 2.838], [8.286, 2.574, 7.142], [5.774, 10.084, 7.331], [11.249, 10.036, 5.594], [5.065, 4.524, 1.459], [10.701, 10.138, 9.616], [4.925, 2.055, 4.161], [1.562, 10.81, 7.983], [1.305, 0.638, 3.858], [8.895, 6.649, 2.198], [5.353, 1.692, 7.124], [5.691, 0.314, 1.992], [6.748, 8.349, 5.155], [8.394, 10.767, 2.738], [7.254, 6.187, 10.04], [7.486, 0.154, 5.67], [0.096, 3.67, 11.24], [4.558, 2.305, 9.983], [8.743, 5.795, 7.241], [7.179, 2.242, 3.438], [11.061, 9.29, 3.175], [2.939, 0.703, 5.652], [8.873, 7.408, 4.544], [3.22, 5.746, 7.614], [9.171, 11.133, 7.281], [0.691, 7.502, 4.412], [4.956, 8.13, 3.643]]}}, "run_times": ["melt and quenches on learned NEPs in LAMMPS, and an anneal on PET-MAD-S 1.6, 6 runs (102 to 105 atoms): 3,298 to 4,857 s each on 4 vCPUs (AMD EPYC).", "r²SCAN+rVV10 relaxation in VASP, 6 runs (102 to 105 atoms): 415 to 811 s each on 16 vCPUs (AMD EPYC, Intel Xeon).", "r²SCAN response to a field in VASP, 2 runs (102 to 103 atoms): 1,237 to 2,216 s each on 16 vCPUs (AMD EPYC).", "r²SCAN+rVV10 force constants in VASP, 2 runs (102 to 103 atoms): 883 to 918 s each on 16 vCPUs (AMD EPYC).", "r²SCAN+rVV10 elastic constants in VASP, 6 runs (102 to 105 atoms): 656 to 1,304 s each on 16 vCPUs (AMD EPYC, Intel Xeon).", "HSE06 levels in VASP, 4 runs (102 to 105 atoms): 112 to 143 s each on 16 vCPUs (AMD EPYC, Intel Xeon).", "r²SCAN optical spectrum in VASP, 4 runs (102 to 105 atoms): 280 to 819 s each on 16 vCPUs (AMD EPYC, Intel Xeon).", "r²SCAN response to a field in VASP, with no result, 2 runs: 106 to 5,703 s each on 16 vCPUs (AMD EPYC)."]}